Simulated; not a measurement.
{"property": "hyperfine couplings of a paramagnetic defect, as ESR and ENDOR would see them", "host": "β-Ga₂O₃", "formula": "Ga2O3", "defect": "Mg on a site of Ga next to Mg on a site of Ga", "symbol": "Mg_Ga–Mg_Ga", "charge": 1, "spin_S": "3/2", "lies_on": "site 2 of Ga's 2 kinds (6 O at a mean 2.00 Å in the crystal) and site 2 of Ga's 2 kinds (6 O at a mean 2.00 Å in the crystal)", "method": "Every coupling is calculated by DFT, and not measured, in the plane-wave PAW program VASP 6.6.1 (a patched build), with the tensors as in Szász, Hornos, Marsman and Gali (Phys. Rev. B 88, 075202). Each is under its method's name: the screened hybrid HSE06; DD-PBE0, an unscreened hybrid with a share of 1/ε∞ = 0.265 of exact exchange (with ε∞ from r²SCAN in our DFT code); the meta-GGA r²SCAN; or the GGA PBEsol. With less exact exchange a trapped carrier tends to spread further. The cell has 170 sites, on r²SCAN's lattice from our DFT code, with the Γ point alone, a cutoff of 405 eV and the PAW files Ga_d_GW, Mg_pv and O. The starting structure and the spin came from an earlier search over sites, shapes and spins, in r²SCAN and HSE06 in our DFT code. HSE06 relaxed it at that spin, aiming at forces under 0.05 eV/Å. Each method was then made self-consistent at that one structure and spin, from HSE06's orbitals. The contact term includes VASP's perturbative term for the core's polarisation at O, which VASP finds with a GGA's potential in every method. It leaves out the frozen core's polarisation at Ga and Mg. No zero-field splitting is given, since this method can't give one for spins on heavier atoms or on separate anions. The calculation is scalar-relativistic, with no spin–orbit coupling, and so has no g shift and no orbital term. It has no vibrations either. Nuclear spins, moments and abundances are from EasySpin's table, after Stone (IAEA INDC(NDS)-0658 and 0650).", "lab_check": "For nuclei other than transition-metal guests' own, the method passed its check against 73 measured couplings of 45 centres: HSE06's median error in a coupling's size was 7%, with 65 within 30%. DD-PBE0's was 7%, r²SCAN's 10% and PBEsol's 19%. HSE06's median error in 16 measured quadrupole couplings' sizes was 8%, and 58 of 71 centres had the point group of their source's model. Signs weren't checked, and many of the measured values were read from abstracts or from others' tables. Another 8 measured centres have no finished calculation.", "known_error": "In tests in HSE06 on a few centres, the largest coupling of the atom with the most spin changed by up to 7% in a cell twice as large (5 centres, in SiC, AlN, Si₃N₄ and HfO₂), by up to 3% with a higher cutoff and finer grids (9 centres), and by under 1% when relaxed further (10). In the first two of those tests, weaker couplings changed by up to 11% and 6%. All of those were at the Γ point. For five more centres in smaller cells of InGaZnO₄, In₂O₃ and ZnO, three of them at a mean-value point, the higher cutoff and finer grids changed none by over 4%. In narrower gaps the spin reaches further, and the errors are larger: for Se⁺ in Si, in PBEsol, 512 sites on a mesh changed the nearest Si's coupling by about 20%, and a weaker one by over a factor of two. Each PAW file was tested on a few small radicals or free ions, against all-electron X2C in PySCF in the same functional, with the coupling's operator by our own code. Each isotope below has VASP's error in a for the worst test with s-like spin, and for the worst with pure p or d spin, whose a comes from polarisation alone, where there was such a test. Those errors are percentages of the all-electron HSE06 value, and a positive one lies on the side away from zero. With p or d spin, much of r²SCAN's and PBEsol's difference from HSE06 in a is this error in the core's treatment, so b and the atoms' spins compare the functionals more fairly. The field gradients weren't tested in that way. Quadrupole couplings of B, Zn, Ga, Ge and In may be somewhat off. Searching 61 defects again, with three times the random moves, found a lower state at 7 of their 183 stable charges (4%).", "definitions": "Couplings are for H = S·A·I, with the state's whole spin S, and include the sign of the isotope's magnetic moment. The isotropic part a is the contact term. The axial part b is half of the dipolar principal value of largest size, so an axial tensor has a + 2b along its axis and a − b across it. At g = 2, 28.0 MHz splits a line by 1 mT. Vzz is the electric field gradient's principal value of largest size, and η is |Vxx − Vyy|/|Vzz|. In the methods other than HSE06, b and Vzz are from the principal values whose axes lie nearest to HSE06's. An atom's spin is the net spin, in electrons, of all the space that is nearer to it than to any other atom, so a vacancy's is shared among its neighbours. The parts by angular momentum are those within its PAW sphere, which misses much of a diffuse orbital and can take in some of a neighbour's. Places are in Å from the defect's middle. They and the axes are in the Cartesian frame of the primitive cell below. A small v is a vacancy.", "structure_in_HSE06": {"in_words": "One Mg lies on a 6-fold site of Ga, with 6 O at 1.97 to 2.15 Å. One Mg lies on a 6-fold site of Ga, with 6 O at 2.01 to 2.15 Å. Those two atoms are 2.97 Å apart.", "atoms_as_element_x_y_z_spin": ["Mg 0.85 -0.76 0.94 -0.01", "Mg -0.85 0.76 -0.94 0.00", "O 2.73 -0.76 1.54 0.05", "O -1.09 -0.85 0.46 0.03", "O -0.58 -0.82 -2.15 0.01", "O -0.61 2.34 -2.16 0.02", "O 1.05 0.86 -0.26 0.01", "O 0.98 -2.39 -0.31 0.00", "O -2.95 0.77 -1.15 0.64", "O -1.06 2.35 0.47 0.01", "O 0.52 -2.33 2.36 0.88", "O 0.50 0.81 2.37 0.88", "O -3.38 0.77 1.20 0.30"]}, "spin_on_all_atoms_by_element": {"HSE06": {"Ga": -0.05, "Mg": -0.01, "O": 3.06}, "DD-PBE0": {"Ga": -0.05, "Mg": -0.01, "O": 3.06}, "r²SCAN": {"Ga": -0.06, "Mg": -0.01, "O": 3.08}, "PBEsol": {"Ga": -0.04, "Mg": -0.01, "O": 3.05}}, "isotopes": {"²⁵Mg": {"I": "5/2", "γ/2π_MHz/T": -2.608, "Q_barn": 0.199, "natural_abundance_percent": 10.0, "tests_on_radicals": {"with s-like spin": {"all_electron_a_in_HSE06_MHz": -177, "VASP's_error_percent": {"HSE06": 0, "r²SCAN": -6, "PBEsol": 0}}, "VASP's_error_in_b_in_HSE06_percent": 1}}, "¹⁷O": {"I": "5/2", "γ/2π_MHz/T": -5.774, "Q_barn": -0.0256, "natural_abundance_percent": 0.038, "tests_on_radicals": {"with s-like spin": {"all_electron_a_in_HSE06_MHz": -275, "VASP's_error_percent": {"HSE06": 3, "r²SCAN": 15, "PBEsol": 6}}, "with pure p spin": {"all_electron_a_in_HSE06_MHz": -58.8, "VASP's_error_percent": {"HSE06": 5, "r²SCAN": 69, "PBEsol": 19}}, "VASP's_error_in_b_in_HSE06_percent": 2}}, "⁶⁹Ga": {"I": "3/2", "γ/2π_MHz/T": 10.248, "Q_barn": 0.171, "natural_abundance_percent": 60.108, "tests_on_radicals": {"with s-like spin": {"all_electron_a_in_HSE06_MHz": 1783, "VASP's_error_percent": {"HSE06": -1, "r²SCAN": -3, "PBEsol": 0}}, "with pure p spin": {"all_electron_a_in_HSE06_MHz": -310, "VASP's_error_percent": {"HSE06": 22, "r²SCAN": 31, "PBEsol": 5}}, "VASP's_error_in_b_in_HSE06_percent": -2}}}, "about_the_shells": "No symmetry was imposed on the runs. The approximate point group has those of the crystal's operations that keep the nearby atoms within 0.07 Å (0.2 Å in a flexible network, if its bonds match), and the main spins and their couplings within 15%, in HSE06 or on a mesh if one was run. Spins and tensors are averaged over it, since the supercell and its k-point often have less symmetry than the defect. Where they split like nuclei by more than that, the group found is too low. A shell is the nuclei of one element that lie about as far from the defect's middle and whose principal values match within about 5% of the largest, by symmetry or by chance. Its values are their mean, and its place, neighbours and axis are those of one of them. Only the defect's own atoms, those with the most spin and the most strongly coupled are given, and none that lies nearly as close to the defect's image in the next cell. The values are for one frozen structure, whose spin can be gathered on fewer atoms than ESR finds. A real centre that hops or tunnels between like distortions shows their average, and one on another of the host's sites may differ.", "approximate_point_group": "C1", "shells": [{"nucleus": "²⁵Mg", "count": 1, "role": "the defect's own", "place_Å": "0.85 -0.76 0.94", "from_the_nearest_atom_with_the_most_spin_Å": 2.15, "neighbours": "6 O at 1.97 to 2.15 Å", "spin_on_each_atom": {"HSE06": -0.008, "DD-PBE0": -0.007, "r²SCAN": -0.009, "PBEsol": -0.006}, "spin_in_its_sphere_in_HSE06": {"s": -0.002, "p": -0.002, "d": -0.001}, "isotropic_a_MHz": {"HSE06": 1.29, "DD-PBE0": 1.27, "r²SCAN": 1.25, "PBEsol": 1.12}, "axial_b_MHz": {"HSE06": 0.08, "DD-PBE0": 0.08, "r²SCAN": 0.05, "PBEsol": 0.02}, "principal_values_in_HSE06_MHz": [1.45, 1.26, 1.16], "axis_of_b_in_HSE06": "0.97 0.04 0.23", "quadrupole_coupling_eQVzz/h_MHz": {"HSE06": -10.0, "DD-PBE0": -10.0, "r²SCAN": -9.09, "PBEsol": -7.21}, "η_in_HSE06": 0.78}, {"nucleus": "²⁵Mg", "count": 1, "role": "the defect's own", "place_Å": "-0.85 0.76 -0.94", "from_the_nearest_atom_with_the_most_spin_Å": 3.58, "neighbours": "6 O at 2.01 to 2.15 Å", "spin_on_each_atom": {"HSE06": -0.003, "DD-PBE0": -0.003, "r²SCAN": -0.004, "PBEsol": -0.002}, "spin_in_its_sphere_in_HSE06": {"s": -0.001, "p": -0.001}, "isotropic_a_MHz": {"HSE06": 0.59, "DD-PBE0": 0.58, "r²SCAN": 0.63, "PBEsol": 0.63}, "axial_b_MHz": {"HSE06": -0.07, "DD-PBE0": -0.07, "r²SCAN": -0.04, "PBEsol": -0.04}, "principal_values_in_HSE06_MHz": [0.7, 0.61, 0.46], "axis_of_b_in_HSE06": "0.96 -0.05 0.27", "quadrupole_coupling_eQVzz/h_MHz": {"HSE06": -4.74, "DD-PBE0": -4.75, "r²SCAN": -4.24, "PBEsol": -3.67}, "η_in_HSE06": 0.54}, {"nucleus": "¹⁷O", "count": 1, "role": "the one with the most spin in HSE06", "place_Å": "0.50 0.81 2.37", "neighbours": "2 Ga at 1.91 to 2.12 Å and 1 Mg at 2.15 Å", "spin_on_each_atom": {"HSE06": 0.885, "DD-PBE0": 0.894, "r²SCAN": 0.771, "PBEsol": 0.574}, "spin_in_its_sphere_in_HSE06": {"s": 0.013, "p": 0.701}, "isotropic_a_MHz": {"HSE06": -17.2, "DD-PBE0": -17.7, "r²SCAN": -31.5, "PBEsol": -7.58}, "core's_part_of_a_in_HSE06_MHz": 36.9, "axial_b_MHz": {"HSE06": -43.4, "DD-PBE0": -43.8, "r²SCAN": -38.3, "PBEsol": -27.8}, "principal_values_in_HSE06_MHz": [-104, 26.5, 25.8], "axis_of_b_in_HSE06": "1.00 -0.02 -0.09", "quadrupole_coupling_eQVzz/h_MHz": {"HSE06": -14.2, "DD-PBE0": -14.5, "r²SCAN": -11.9, "PBEsol": -7.37}, "η_in_HSE06": 0.4}, {"nucleus": "¹⁷O", "count": 1, "place_Å": "0.52 -2.33 2.36", "from_the_nearest_atom_with_the_most_spin_Å": 3.15, "neighbours": "2 Ga at 1.91 to 2.10 Å and 1 Mg at 2.14 Å", "spin_on_each_atom": {"HSE06": 0.877, "DD-PBE0": 0.887, "r²SCAN": 0.757, "PBEsol": 0.568}, "spin_in_its_sphere_in_HSE06": {"s": 0.013, "p": 0.697}, "isotropic_a_MHz": {"HSE06": -17.5, "DD-PBE0": -18.0, "r²SCAN": -31.3, "PBEsol": -7.7}, "core's_part_of_a_in_HSE06_MHz": 36.8, "axial_b_MHz": {"HSE06": -43.2, "DD-PBE0": -43.7, "r²SCAN": -37.8, "PBEsol": -27.5}, "principal_values_in_HSE06_MHz": [-104, 26.0, 25.4], "axis_of_b_in_HSE06": "1.00 -0.03 -0.05", "quadrupole_coupling_eQVzz/h_MHz": {"HSE06": -14.0, "DD-PBE0": -14.3, "r²SCAN": -11.6, "PBEsol": -7.15}, "η_in_HSE06": 0.43}, {"nucleus": "¹⁷O", "count": 1, "place_Å": "-2.95 0.77 -1.15", "from_the_nearest_atom_with_the_most_spin_Å": 4.93, "neighbours": "2 Ga at 1.90 Å and 1 Mg at 2.11 Å", "spin_on_each_atom": {"HSE06": 0.644, "DD-PBE0": 0.657, "r²SCAN": 0.545, "PBEsol": 0.451}, "spin_in_its_sphere_in_HSE06": {"s": 0.013, "p": 0.54}, "isotropic_a_MHz": {"HSE06": -22.6, "DD-PBE0": -23.1, "r²SCAN": -28.8, "PBEsol": -11.0}, "core's_part_of_a_in_HSE06_MHz": 29.1, "axial_b_MHz": {"HSE06": -33.9, "DD-PBE0": -34.6, "r²SCAN": -28.8, "PBEsol": -23.2}, "principal_values_in_HSE06_MHz": [-90.3, 11.5, 11.2], "axis_of_b_in_HSE06": "-0.25 0.00 0.97", "quadrupole_coupling_eQVzz/h_MHz": {"HSE06": -8.41, "DD-PBE0": -8.73, "r²SCAN": -6.09, "PBEsol": -3.71}, "η_in_HSE06": 0.42}, {"nucleus": "¹⁷O", "count": 1, "place_Å": "-3.38 0.77 1.20", "from_the_nearest_atom_with_the_most_spin_Å": 4.05, "neighbours": "3 Ga at 1.89 to 2.01 Å", "spin_on_each_atom": {"HSE06": 0.296, "DD-PBE0": 0.291, "r²SCAN": 0.296, "PBEsol": 0.279}, "spin_in_its_sphere_in_HSE06": {"s": 0.009, "p": 0.259}, "isotropic_a_MHz": {"HSE06": -19.6, "DD-PBE0": -19.9, "r²SCAN": -20.9, "PBEsol": -11.3}, "core's_part_of_a_in_HSE06_MHz": 14.2, "axial_b_MHz": {"HSE06": -16.4, "DD-PBE0": -16.2, "r²SCAN": -16.1, "PBEsol": -14.5}, "principal_values_in_HSE06_MHz": [-52.5, -3.26, -3.05], "axis_of_b_in_HSE06": "-0.22 0.00 0.98", "quadrupole_coupling_eQVzz/h_MHz": {"HSE06": -0.76, "DD-PBE0": -0.72, "r²SCAN": -0.54, "PBEsol": -0.24}, "η_in_HSE06": 0.88}, {"nucleus": "⁶⁹Ga", "count": 1, "place_Å": "0.94 -2.28 4.22", "from_the_nearest_atom_with_the_most_spin_Å": 3.63, "neighbours": "4 O at 1.81 to 1.91 Å", "spin_on_each_atom": {"HSE06": -0.005, "DD-PBE0": -0.005, "r²SCAN": -0.006, "PBEsol": -0.003}, "spin_in_its_sphere_in_HSE06": {"s": -0.005, "p": -0.01, "d": 0.006}, "isotropic_a_MHz": {"HSE06": -26.9, "DD-PBE0": -26.7, "r²SCAN": -28.0, "PBEsol": -22.2}, "axial_b_MHz": {"HSE06": 0.75, "DD-PBE0": 0.76, "r²SCAN": 0.68, "PBEsol": 0.65}, "principal_values_in_HSE06_MHz": [-28.2, -27.1, -25.4], "axis_of_b_in_HSE06": "-0.57 -0.10 0.82", "quadrupole_coupling_eQVzz/h_MHz": {"HSE06": 31.9, "DD-PBE0": 32.3, "r²SCAN": 28.1, "PBEsol": 24.0}, "η_in_HSE06": 0.22}, {"nucleus": "⁶⁹Ga", "count": 1, "place_Å": "0.96 0.78 4.22", "from_the_nearest_atom_with_the_most_spin_Å": 1.91, "neighbours": "4 O at 1.80 to 1.91 Å", "spin_on_each_atom": {"HSE06": -0.005, "DD-PBE0": -0.005, "r²SCAN": -0.006, "PBEsol": -0.003}, "spin_in_its_sphere_in_HSE06": {"s": -0.005, "p": -0.01, "d": 0.006}, "isotropic_a_MHz": {"HSE06": -26.8, "DD-PBE0": -26.5, "r²SCAN": -27.6, "PBEsol": -21.8}, "axial_b_MHz": {"HSE06": 0.73, "DD-PBE0": 0.74, "r²SCAN": 0.68, "PBEsol": 0.69}, "principal_values_in_HSE06_MHz": [-28.0, -26.9, -25.3], "axis_of_b_in_HSE06": "-0.59 0.12 0.80", "quadrupole_coupling_eQVzz/h_MHz": {"HSE06": 30.7, "DD-PBE0": 31.1, "r²SCAN": 26.9, "PBEsol": 22.6}, "η_in_HSE06": 0.32}], "agreement_between_methods": {"about": "Each is against HSE06. The overlap is 1 − Σ|s − s′|/Σ(|s| + |s′|) over all atoms, and is 1 where their spins are the same. The counts and the mean are over the shells above that have a principal value of 5 MHz or more in HSE06, and the mean is of the changes' sizes, in the principal value whose axis lies nearest to that of HSE06's largest. DD-PBE0 has nearly HSE06's share of exact exchange in this host, so their agreement is little test.", "DD-PBE0": {"overlap_of_the_atoms'_spins": 0.99, "shells_with_the_same_sign_of_a": "6 of 6", "same_strongest_shell": true, "mean_change_in_the_largest_principal_value_percent": 1}, "r²SCAN": {"overlap_of_the_atoms'_spins": 0.89, "shells_with_the_same_sign_of_a": "6 of 6", "same_strongest_shell": true, "mean_change_in_the_largest_principal_value_percent": 3}, "PBEsol": {"overlap_of_the_atoms'_spins": 0.73, "shells_with_the_same_sign_of_a": "6 of 6", "same_strongest_shell": true, "mean_change_in_the_largest_principal_value_percent": 29}}, "host_crystal": {"space_group": "C2/m", "primitive_cell_Å": ["0.0000 3.0398 0.0000", "-1.3888 0.0000 5.6410", "6.1283 -1.5199 0.0022"], "supercell_matrix": [[-2, -2, -1], [-4, 1, 0], [1, -1, -2]], "nearest_image_Å": 12.6}, "run_times": ["a rough start in PBEsol or PBEsol+U, an HSE06 relaxation, and the couplings in HSE06 and then in the three other methods, in VASP (170 atoms): 6,348 s on 32 vCPUs (Intel Xeon)."]}